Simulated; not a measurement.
{"formula": "LiYb2F7", "space_group": "Cmm2", "property": "effective masses", "method": {"name": "r²SCAN without spin–orbit coupling or phonons, as the bare bands' conductivity masses, averaged over each edge's carriers at 300 K", "program": "The DFT code and BoltzTraP2 26.3.1"}, "notes": ["A carrier's mass is the harmonic mean over directions.", "The distance to the next band is the least at one k-point, among the states within 0.1 eV of the edge.", "The masses are averaged over magnetic domains.", "Spin–orbit coupling on its heavy atoms can change the masses markedly.", "The moments are held in their order, which a real crystal may have lost at 300 K. Another order, even of nearly the same energy, can halve or double a heavy mass.", "Values are capped at 50 mₑ. A heavier mass is only rough, and the interpolation's noise can make it far too light.", "The remaining notes are on the crystal's structure and ground state.", "r²SCAN binds trivalent Yb too weakly, by about 0.6 eV for each Yb atom beyond its usual error, and divalent YbCl₂ by 0.4, in our tests against measurement. It also puts Yb's filled 4f levels too high, which narrows the gap of a compound of divalent Yb or closes it.", "Beside the open 4f shell of trivalent Ce, Eu or Yb, the gap in r²SCAN usually opens at the 4f levels, and was 4 to 8 times too narrow in our tests on five oxides.", "With spin–orbit coupling a gap in r²SCAN is usually too narrow, so it needn't be nearer the real one than the gap without.", "r²SCAN can choose the wrong magnetic order, or give one to a crystal that really has none."], "caution": "Some of these results are doubtful; see the notes after them.", "structure": {"cell": {"a": 6.866, "b": 10.896, "c": 4.281}, "sites": [["Li", "2a", 0, 0, 0], ["Yb", "4e", 0, 0.3068, 0.0047], ["F", "2b", 0, 0.5, 0.0429], ["F", "4e", 0, 0.2976, 0.5052], ["F", "8f", 0.1858, 0.139, 0.9993]], "relaxed_in": "r²SCAN", "starting_structure": "a guess, made by putting other elements into another crystal's structure, and relaxing or resizing it with learned potentials"}, "values": {"electron_mass_mₑ": 35, "electron_masses_by_direction_mₑ": {"along c": 12, "along b": "over 50", "along a": "over 50"}, "electron_density_of_states_mass_mₑ": 21, "effective_density_of_conduction_states_at_300_K_per_cm3": 2.4e+21, "distance_to_the_next_conduction_band_of_its_spin_eV": 0.02, "hole_mass_mₑ": 17, "hole_masses_by_direction_mₑ": {"along c": 6.1, "along b": "over 50", "along a": "over 50"}, "hole_density_of_states_mass_mₑ": 13, "effective_density_of_valence_states_at_300_K_per_cm3": 1.2e+21, "distance_to_the_next_valence_band_of_its_spin_eV": 0.02}, "ground_state": {"method": "r²SCAN", "program": "dft", "energy_above_hull_meV_per_atom": 70, "magnetic_order": "antiferromagnetic"}, "notes_on_the_results": {"notes": ["Electrons: 12.0 mₑ along c, 1000 along b and 2500 along a, with a harmonic mean of 35.4. Their density-of-states mass, with all bands and valleys, is 21.0 mₑ. At the edge's own wavevector, the next band of its spin lies 0.03 eV higher. Among the states within 0.1 eV of the edge, that vertical distance falls to about 0.02 eV.", "Holes: 6.06 mₑ along c, 160 along b and 400 along a, with a harmonic mean of 17.3. Their density-of-states mass, with all bands and valleys, is 12.9 mₑ. At the edge's own wavevector, the next band of its spin lies 0.04 eV lower. Among the states within 0.1 eV of the edge, that vertical distance falls to about 0.02 eV.", "The gap of these bands, 1.01 eV, is well under HSE06's, 6.56, so their edges may be other states than the real ones, or have other shapes.", "The magnetic cell is twice as large as the crystal's primitive cell. That folds the bands, so the next band can be the same one, brought from another wavevector."], "on_the_method": {"known_error": "We have no test on magnets or on bands as narrow as its electrons' and holes', whose masses depend strongly on the functional, and whose real carriers often hop as small polarons."}}, "run_times": {"this_property": ["r²SCAN single point with band energies, 4 runs (20 atoms, 162 k-points, spin-polarised): from 2.0 min (bands at 56 k-points) to 7.1 min (bands at 320 k-points) on 16 vCPUs (Intel Xeon), summing to 16 min.", "BoltzTraP2, band interpolation and Boltzmann transport (20 atoms, 16 bands, 149 irreducible k-points): 5 s on 4 vCPUs (AMD EPYC).", "Together these used 4.2 vCPU-hours."]}}